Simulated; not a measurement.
{"formula": "Rb3TcF8", "space_group": "P6_3mc", "property": "electric field gradients and quadrupole couplings", "method": {"name": "r²SCAN", "program": "dft", "known_error": "In our tests on 74 crystals, none a known magnet or with a U, 83 quadrupole couplings lay typically 10% from the measured ones, but small ones can be far off, and in four salts with nearly degenerate d orbitals Fe's Mössbauer splittings were mostly 1.6 to 3 times too large."}, "notes": ["The gradients are for atoms at rest. Vzz is the tensor's principal value of largest size. A coupling is the size of eQVzz/h, for the isotope's tabulated quadrupole moment Q (Stone, IAEA, INDC(NDS)-0833, 2021). A site's number counts its element's sites in the structure's order.", "The gradients are those of the magnetic state, whose order, uneven filling of the orbitals or slight distortion can give a site a gradient or an asymmetry that the structure's symmetry forbids. Where it makes a site's atoms differ, the largest is given. An NQR line leaves out the hyperfine field of that order, which would split it.", "The remaining notes are on the crystal's structure and ground state.", "r²SCAN can choose the wrong magnetic order, or give one to a crystal that really has none."], "caution": "The crystal's structure or ground state is in some doubt; see the notes after the results.", "structure": {"cell": {"a": 8.254, "c": 7.011}, "sites": [["Rb", "6c", 0.1555, 0.8445, 0], ["Tc", "2b", "1/3", "2/3", 0.4399], ["F", "2a", 0, 0, 0.2528], ["F", "2b", "1/3", "2/3", 0.1618], ["F", "6c", 0.228, 0.772, 0.6106], ["F", "6c", 0.4634, 0.5366, 0.3581]], "relaxed_in": "r²SCAN", "starting_structure": "a guess, made by putting other elements into another crystal's structure, and relaxing or resizing it with learned potentials"}, "values": {"sites": {"Rb": {"Vzz_1e21_V_per_m2": -2.52, "asymmetry": 0.17, "Vzz_axis": "at right angles to c", "isotope": "87Rb", "quadrupole_coupling_size_MHz": 8.14, "highest_NQR_line_MHz": 4.09}, "Tc": {"Vzz_1e21_V_per_m2": 8.82, "asymmetry": 0.0, "isotope": "99Tc", "quadrupole_coupling_size_MHz": 27.5, "highest_NQR_line_MHz": 4.58}, "F1": {"Vzz_1e21_V_per_m2": -0.41, "asymmetry": 0.0}, "F2": {"Vzz_1e21_V_per_m2": 18.7, "asymmetry": 0.0}, "F3": {"Vzz_1e21_V_per_m2": 13.5, "asymmetry": 0.38}, "F4": {"Vzz_1e21_V_per_m2": 14.5, "asymmetry": 0.33}}}, "ground_state": {"method": "r²SCAN", "program": "dft", "energy_above_hull_meV_per_atom": 1, "magnetic_order": "antiferromagnetic", "kind_of_order_is_decided_in_this_method": false}, "notes_on_the_results": {"notes": ["The remaining notes are on the crystal's structure and ground state.", "The magnetic order is undecided, since the lowest states are too close to rank with confidence.", "Without a U, the gap in r²SCAN of a compound with moments on an open d shell can be several times too narrow."]}, "run_times": {"this_property": ["r²SCAN single point with electric field gradients (24 atoms, 150 k-points, spin-polarised): 47 s on 16 vCPUs (Intel Xeon)."]}}